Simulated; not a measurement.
{"fragment": "I", "formula": "I", "covered_by": "Si*, 16 in the cell, or 13.7 a nm²", "face": "CoSi(100)", "about": "Part of a network of reactions for the thermal atomic layer deposition of CoSi on itself. The slab was cut from the crystal at rev-vdW-DF2's lattice (a = 4.419 Å), and is 7.5 Å thick, with its lowest 50% of atoms held and Co and Si outermost. In rev-vdW-DF2 it had the lowest surface energy, by only 1 to 3%, of 29 endings of 6 low-index faces that aren't polar, each in its smallest cell, at chemical potentials midway between those of the film's equilibria with its two neighbouring solids. In rev-vdW-DF2's tests of this slab with Cl, CO and an adatom, a finer k-mesh than the energies' moved an energy of adsorption by up to 0.008 eV (0.5%), a wider cell (where the site was the same) by 0.005 eV (0.3%), and more held layers by 0.01 eV (0.7%), where the percentages are of those energies' mean size. The clean slab has no moment in rev-vdW-DF2, but r²SCAN+rVV10 has a magnetic state that is 20 meV an atom lower, which isn't used.", "method": "Plane-wave PAW DFT in our DFT code. rev-vdW-DF2 made the structures and vibrations, from starts that learned potentials proposed, and r²SCAN+rVV10, optB88-vdW and RPBE are single points on those structures. optB88-vdW is close kin to rev-vdW-DF2, so their agreement shows little. RPBE has no dispersion, so it binds large fragments too weakly, to the slab and to each other. A star marks what is adsorbed. Energies are electronic, with no zero-point energy unless they say so. PET-MAD ran with D3 dispersion. The slab is Co48Si48, with its lowest 48 atoms held, in a cell of 1.17 nm² by 25 Å, with a dipole correction. Its k-mesh is 2×2 shifted for structures and 3×3 for energies, which are extrapolated from a Gaussian smearing of 0.2 eV. Each energy had a search for lower electronic states. rev-vdW-DF2's also tested for a magnet, and the other methods have spin only where it found one. In a bond or a structure the slab's atoms are marked (s) and the layer's (l), and z is from the slab's highest atom under the layer alone. Atoms count as bonded within 1.22 times the sum of their covalent radii plus 0.1 Å, and hollows of different stacking aren't told apart. Wavenumbers are with the slab held still, so by the reduced mass the stretch of a bond to one of its atoms is too low, by up to about half where that atom is much the lighter. The layer is held still too, so the stretch of a heavy atom's bond to one of its light atoms can be several times too low. The layer serves as the surface. Its atoms stay near their places in the lowest arrangement found in which all touch the slab, and none of the slab's moves by over about 1.8 Å. Each energy is taken against that layer alone. Whatever the equation names is added to the whole layer. Whether such a layer would form, or last at a process's temperature, isn't tested here.", "the_layer_alone_in_rev-vdW-DF2": {"copies_by_their_bonds": {"Si to 1 Co and 1 Si": 6, "Si to 2 Co and 1 Si": 3, "Si to 1 Co": 2, "Si to 2 Co and 2 Si": 2, "Si to 1 Si": 2, "Si to 2 Co and 3 Si": 1}, "contacts_of_bonding_length_between_copies": {"Si–Si": 22}}, "known_errors": ["Against 9 binding energies of H, O and small molecules on Ru, Rh and Ir, derived from measurements, the mean absolute error was 0.33 eV (29% of the mean size) in rev-vdW-DF2, 0.49 (43%) in r²SCAN+rVV10, 0.33 (29%) in optB88-vdW and 0.29 (25%) in RPBE. In rev-vdW-DF2, all of them were too strong. RPBE's error is mostly that of NH₃ and two alkanes, which it binds too weakly or not at all. In rev-vdW-DF2, 7 differences between them of over 0.2 eV (0.61 on average) were 25% off, and 100% had the right sign. So rev-vdW-DF2 missed our pass mark (0.2 eV and 25%, with differences under 50% off and 85% right in sign). Trends between faces are barely tested. No measured case had a halogen, a precursor or a large ligand, or was on Mo or a compound.", "That check is of clean faces. Among spectators only two values were checked, water's binding among O on Ru and CO's barrier to burning among O on Rh (with 0.44 of a layer, against the measured 0.5), and the mean absolute error was 0.18 eV (20% of the mean size) in rev-vdW-DF2, 0.33 (37%) in r²SCAN+rVV10, 0.18 (21%) in optB88-vdW and 0.27 (30%) in RPBE. These are too few for a pass.", "A lower arrangement may exist. A fragment that is no step's reactant has seldom had such a start.", "Of 161 random states and tops on covered faces, a search twice as long from another seed found one lower by over 0.1 eV for 29 (18%), by 1.12 eV at most, and only a higher one for 25. It found one for 1 of the 2 that had none.", "In 14 random cases with no spin in the narrower cells, VASP's r²SCAN+rVV10 gave the saddles' heights over their two ends within 0.008 eV of this program's on average (1.0% of their mean size), and 0.04 eV at worst."], "search": "The learned potential PET-MAD relaxed 32 starts. Another learned potential relaxed the lowest again, with more starts. DFT relaxed 3 of the proposed structures.", "reaction": "I(g) → I*", "its_energy_eV": {"covered": {"rev-vdW-DF2": -2.66, "r²SCAN+rVV10": -2.67, "optB88-vdW": -2.69, "RPBE": -2.34, "range": "0.35 eV, 14% of their mean size (0.03 eV without RPBE)", "signs": "agree"}, "clean": {"rev-vdW-DF2": -2.7, "r²SCAN+rVV10": -2.79, "optB88-vdW": -2.69, "RPBE": -2.19}}, "rise_from_the_clean_face_eV": {"rev-vdW-DF2": 0.05, "r²SCAN+rVV10": 0.11, "optB88-vdW": 0.0, "RPBE": -0.15, "range": "0.26 eV, of values near zero (0.11 eV without RPBE)", "signs": "differ, but only by RPBE's"}, "in_rev-vdW-DF2": {"bonded": "I to 1 Si", "bonded_on_the_clean_face": "I to 1 Co and 1 Si", "bonds_to_the_slab_Å": {"I1–Si(l)": [2.5]}, "bader_charge_e": -0.46, "work_function_eV": {"the_layer_alone": 4.54, "with_it": 4.85}, "structure_Å": "I1 0.00 0.00 5.19; Si(l) 0.20 0.36 2.72"}, "run_times": ["a search for a fragment's layers with the learned potential PET-MAD (120 atoms): 4,148 s on 16 vCPUs (AMD EPYC).", "anneals by molecular dynamics, and relaxations with a learned potential, and not DFT (112 atoms): 157 s on one shared H100.", "relaxations with a learned potential, and not DFT, 2 runs (112 to 113 atoms): 2 to 4 s each on one shared H100.", "rev-vdW-DF2 relaxation of a slab in our DFT code, 8 runs (112 to 113 atoms): 84 to 489 s each on 16 vCPUs (AMD EPYC, Intel Xeon).", "rev-vdW-DF2 single point on a slab in our DFT code, with a search for lower electronic states, 4 runs (112 to 113 atoms): 29 to 812 s each on 16 vCPUs (AMD EPYC, Intel Xeon).", "a search for a fragment's poses with the learned potential PET-MAD (113 atoms): 109 s on 16 vCPUs (AMD EPYC).", "r²SCAN+rVV10 single point on a slab in our DFT code, with a search for lower electronic states, 2 runs (112 to 113 atoms): 154 to 573 s each on 16 vCPUs (AMD EPYC, Intel Xeon).", "optB88-vdW single point on a slab in our DFT code, with a search for lower electronic states, 2 runs (112 to 113 atoms): 110 to 139 s each on 16 vCPUs (Intel Xeon).", "RPBE single point on a slab in our DFT code, with a search for lower electronic states, 2 runs (112 to 113 atoms): 55 to 65 s each on 16 vCPUs (AMD EPYC, Intel Xeon).", "rev-vdW-DF2 force constants of an adsorbate by finite differences in our DFT code (113 atoms): 134 s on 16 vCPUs (AMD EPYC)."]}